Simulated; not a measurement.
{"formula": "Bi7O5F11", "space_group": "C2", "property": "quasiparticle band gap", "method": {"name": "G₀W₀ from r²SCAN, without phonons or spin–orbit coupling, but for the values that name the coupling", "program": "dft", "known_error": "In our tests on nine simple compounds of Tl, Pb or Bi, G₀W₀ from r²SCAN was 0.3 eV too wide on average with spin–orbit coupling."}, "notes": ["For the gap with spin–orbit coupling, each band edge is moved as the coupling moves it in r²SCAN.", "Excitons absorb light below this gap: by some tens of meV in a covalent semiconductor, by up to several tenths of an eV in an oxide, and by 1 to 4 eV where molecular ions or separate groups, such as NO₂⁻ or VO₄³⁻, hold them.", "The DFT code gives the quasiparticle levels, and our own scripts extrapolate them in plane waves and k-points and interpolate them onto a denser mesh of k-points.", "Coordinates of k are in the reciprocal axes of the conventional cell."], "caution": "Some of these results are doubtful; see the notes after them.", "structure": {"cell": {"a": 13.547, "b": 5.536, "c": 9.178, "beta": 95.73}, "sites": [["Bi", "2a", 0, 0, 0], ["Bi", "4c", 0.0693, 0.6078, 0.7119], ["Bi", "4c", 0.1251, 0.0232, 0.4206], ["Bi", "4c", 0.193, 0.5953, 0.1392], ["O", "2b", 0, 0.8096, 0.5], ["O", "4c", 0.0573, 0.8233, 0.2257], ["O", "4c", 0.107, 0.7295, 0.9499], ["F", "2b", 0, 0.3037, 0.5], ["F", "4c", 0.0578, 0.3321, 0.2169], ["F", "4c", 0.1418, 0.972, 0.6918], ["F", "4c", 0.179, 0.2434, 0.981], ["F", "4c", 0.1894, 0.6587, 0.4643], ["F", "4c", 0.2439, 0.9671, 0.2419]], "relaxed_in": "r²SCAN", "starting_structure": "a measured one from the Crystallography Open Database"}, "values": {"band_gap_eV": 6.03, "gap_type": "indirect, but nearly direct", "valence_top_at": "zone-boundary point k = (0, 0, 0.5)", "conduction_bottom_at": "zone-boundary point k = (1, 0, 0)", "least_direct_gap_eV": 6.06, "least_direct_gap_at": "zone-boundary point k = (0, 0, 0.5)", "numerical_error_eV": 0.09, "quasiparticle_weight_at_valence_top": 0.78, "quasiparticle_weight_at_conduction_bottom": 0.84, "gap_between_the_same_states_in_r²SCAN_eV": 4.55, "gap_between_the_same_states_with_bare_exchange_eV": 12.5, "band_gap_with_spin_orbit_eV": 5.45, "conduction_bottom_with_spin_orbit_at": "near k = (0.87, 0, −0.31)", "least_direct_gap_with_spin_orbit_eV": 5.49}, "measured": ["Measured: band gap 4.05 eV (UV-vis diffuse reflectance)."], "ground_state": {"method": "r²SCAN", "program": "dft", "energy_above_hull_meV_per_atom": 0, "band_gap_eV": 4.53, "band_gap_with_spin_orbit_eV": 3.95, "magnetic_order": "none"}, "notes_on_the_results": {"notes": ["Other k-points, in another valley or along a flat band, lie so near an edge in energy that whether the gap is direct is too close to tell. Taken at face value, the valence band is 0.01 eV lower at the zone-boundary point k = (0.5, 0.5, −0.5) than at the zone-boundary point k = (0, 0, 0.5), and the conduction band is 0.03 eV higher at the zone-boundary point k = (0, 0, 0.5) than at the zone-boundary point k = (1, 0, 0).", "In r²SCAN the valence-band top is at a point near k = (0, 0.35, 0.5), where G₀W₀'s band is too near its own top to tell which is higher.", "On 24 k-points, with the screening and the empty bands cut off at 100 eV, G₀W₀'s gap is an unconverged 5.59 eV. Extrapolating the mesh, from 9 and 24 points, changes that by −0.01 eV. Extrapolating the basis, by runs with harder PAW files and cutoffs of up to 260 eV on a coarser mesh, and by a remainder that is fitted to higher cutoffs in small cells, changes it by +0.44 eV. The numerical error is about ±0.09 eV, mostly from the basis."]}, "run_times": {"this_property": ["G₀W₀@r²SCAN quasiparticle energies with their ground state, 3 runs (23 atoms): from 27 s (4 k-points, 971 bands, 105 eV screening cutoff) to 78 s (4 k-points, 1,782 bands, 165 eV screening cutoff) on 16 vCPUs (Intel Xeon), summing to 2.3 min.", "G₀W₀@r²SCAN quasiparticle energies with their ground state, 2 runs (23 atoms): 59 s (4 k-points, 3,394 bands, 260 eV screening cutoff) and 87 s (24 k-points, 884 bands, 100 eV screening cutoff) on 60 vCPUs (AMD EPYC).", "G₀W₀@r²SCAN quasiparticle energies with their ground state (23 atoms, 4 k-points, 884 bands, 100 eV screening cutoff): 32 s on 4 vCPUs (AMD EPYC).", "r²SCAN single point with band energies, 2 runs (23 atoms, 30 k-points): 16 s (bands at 8 k-points) and 16 s (bands at 3 k-points) on 4 vCPUs (AMD EPYC).", "r²SCAN+SOC single point with band energies (23 atoms, 30 k-points, with a search for the band edges over many further k-points): 83 s on 16 vCPUs (Intel Xeon).", "Together these used 3.5 vCPU-hours."]}}